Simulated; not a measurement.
{"formula": "TiRe", "space_group": "Pm-3m", "property": "orbital make-up of the electronic states", "method": {"name": "r²SCAN, with Löwdin's projections of the states", "program": "our DFT code", "known_error": "In our tests on 61 crystals, our DFT code and VASP agreed within 0.05 eV on a centre and 1 point on a share nine times in ten, but another choice of orbitals often changes a share by 10 to 60% of itself, and typically moves a centre by 0.1 eV, or by 0.3 for an early metal's d and 0.7 for a metal's p."}, "notes": ["Our DFT code projects the states on free atoms' orbitals, made orthogonal by Löwdin's method, and our own script averages over energy, so counts and shares are approximate.", "A shell's centre is the mean energy of the middle 80% of its filled states, over all its element's atoms, and its marks are the means around their 10% and 90% points. Its count includes its share of the bonds, so a formally empty shell has one too.", "Energies are from the Fermi level, and states are counted down to −12 eV, or −17 for Ti 3d. A shell may have gaps between its marks, so its centre is a mean and needn't be a level. Weight in a distant band can pull a mark far out, and the centre too.", "Densities of states are of both spins, and are converged to about 5%, except beside narrow peaks and in dips. Those at the Fermi level are averaged over about 0.1 eV, so beside a steep edge they take in its tail.", "The rest of the states lies in shells that aren't named, such as most elements' outer s, or in no orbital, as between the atoms. Most metals' empty p shells aren't projected on, so their neighbours' counts and shares take in part of that weight.", "These states are calculated without spin–orbit coupling, which would split Re 5d.", "The remaining notes are on the crystal's structure and ground state.", "A real form can lie above another if it is made at high pressure or temperature. DFT can also misrank two forms, as r²SCAN puts rutile above anatase, and hcp Co above bcc."], "values": {"filled_shells": {"Ti 3d": {"electrons_per_atom": 2.9, "centre_eV": -1.76, "lower_mark_eV": -3.9, "upper_mark_eV": -0.3}, "Re 5d": {"electrons_per_atom": 6.1, "centre_eV": -2.02, "lower_mark_eV": -3.8, "upper_mark_eV": -0.5}}, "states_at_the_fermi_level_per_eV_per_atom": 0.71, "mean_states_per_eV_per_atom_in_ranges_from_the_fermi_level": {"−1.5 to 0 eV": 1.35, "−0.3 to 0 eV": 1.18, "0 to 0.3 eV": 0.55, "0 to 1.5 eV": 0.38}, "shares_at_the_fermi_level_percent": {"Re 5d": 42, "Ti 3d": 37, "the rest": 21}, "states_at_the_fermi_level_per_eV_per_atom_of_its_element": {"Ti 3d": 0.53, "Re 5d": 0.59}}, "structure": {"cell": {"a": 3.104}, "sites": [["Ti", "1a", 0, 0, 0], ["Re", "1b", 0.5, 0.5, 0.5]], "relaxed_in": "r²SCAN", "starting_structure": "a measured one from the Crystallography Open Database"}, "ground_state": {"method": "r²SCAN", "program": "our DFT code", "energy_above_hull_meV_per_atom": 49, "magnetic_order": "none"}, "notes_on_the_results": {"notes": ["Within 1.5 eV of the Fermi level the density of states, per eV and atom and averaged over about 0.1 eV, is highest (1.63) at −0.35 eV. Within 1.5 eV of the Fermi level it is lowest (0.15) at the upper end of that range.", "The remaining notes are on the crystal's structure and ground state.", "The crystal lies 49 meV per atom above another structure of this formula, one built by analogy with a form of TiMo, in space group Imma."]}, "run_times": {"this_property": ["Our DFT code, r²SCAN single point with density of states (2 atoms, 11×11×11 k-mesh, 21×21×21 k-mesh for the density of states): 4 s on 4 vCPUs (AMD EPYC)."]}}